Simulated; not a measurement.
{"formula": "Ca2CoWO6", "space_group": "P2_1/c", "property": "electric field gradients and quadrupole couplings", "method": {"name": "r²SCAN+U (U = 2.3 eV on Co and 3 eV on W)", "program": "dft", "known_error": "In our tests on 74 crystals, none a known magnet or with a U, 83 quadrupole couplings lay typically 10% from the measured ones, but small ones can be far off, and in four salts with nearly degenerate d orbitals Fe's Mössbauer splittings were mostly 1.6 to 3 times too large."}, "notes": ["The gradients are for atoms at rest. Vzz is the tensor's principal value of largest size. A coupling is the size of eQVzz/h, for the isotope's tabulated quadrupole moment Q (Stone, IAEA, INDC(NDS)-0833, 2021). A site's number counts its element's sites in the structure's order.", "Spin–orbit coupling is left out, which can move the gradients at and beside W. In our tests it moved some heavy elements' by next to nothing, and Bi's in Bi₂Se₃ by over half.", "We haven't compared a gradient at W with measurement, so the known error doesn't cover it.", "The gradients are those of the magnetic state, whose order, uneven filling of the orbitals or slight distortion can give a site a gradient or an asymmetry that the structure's symmetry forbids. Where it makes a site's atoms differ, the largest is given. An NQR line leaves out the hyperfine field of that order, which would split it.", "The remaining notes are on the crystal's structure and ground state.", "In our tests on oxides, the gap in r²SCAN with a U missed measured ones by 0.5 eV on average, and was about as often too wide as too narrow.", "r²SCAN+U can choose the wrong magnetic order, or give one to a crystal that really has none."], "caution": "The crystal's structure or ground state is in some doubt; see the notes after the results.", "values": {"sites": {"Ca": {"Vzz_1e21_V_per_m2": -2.17, "asymmetry": 0.29, "isotope": "43Ca", "quadrupole_coupling_size_MHz": 2.14, "highest_NQR_line_MHz": 0.456}, "Co": {"Vzz_1e21_V_per_m2": 10.0, "asymmetry": 0.31, "Vzz_axis": "at 60° to its shortest bond (to O)", "isotope": "59Co", "quadrupole_coupling_size_MHz": 102, "highest_NQR_line_MHz": 21.6}, "W": {"Vzz_1e21_V_per_m2": -3.54, "asymmetry": 0.68}, "O1": {"Vzz_1e21_V_per_m2": 2.66, "asymmetry": 0.53, "isotope": "17O", "quadrupole_coupling_size_MHz": 1.65, "highest_NQR_line_MHz": 0.472}, "O2": {"Vzz_1e21_V_per_m2": 2.68, "asymmetry": 0.54, "isotope": "17O", "quadrupole_coupling_size_MHz": 1.66, "highest_NQR_line_MHz": 0.474}, "O3": {"Vzz_1e21_V_per_m2": 2.97, "asymmetry": 0.19, "isotope": "17O", "quadrupole_coupling_size_MHz": 1.84, "highest_NQR_line_MHz": 0.547}}}, "structure": {"cell": {"a": 5.405, "b": 5.59, "c": 9.392, "beta": 124.8}, "sites": [["Ca", "4e", 0.2336, 0.0555, 0.7474], ["Co", "2a", 0, 0, 0], ["W", "2d", 0.5, 0, 0.5], ["O", "4e", 0.1677, 0.1923, 0.4549], ["O", "4e", 0.2596, 0.7172, 0.4469], ["O", "4e", 0.3555, 0.0317, 0.2608]], "relaxed_in": "r²SCAN+U (U = 2.3 eV on Co and 3 eV on W)", "starting_structure": "a measured one from the Crystallography Open Database"}, "ground_state": {"method": "r²SCAN+U", "program": "dft", "energy_above_hull_meV_per_atom": 0, "magnetic_order": "antiferromagnetic"}, "notes_on_the_results": {"notes": ["By Löwdin's projections, Co's d orbitals hold 7.21 electrons, and dxy + dx²−y² − (dxz + dyz)/2 − dz² is +0.37, with z along the axis of Vzz. These counts move charge from anions to cations, so they compare only between sites with like neighbours, and to about 0.03 electron. A positive imbalance makes Vzz more positive, but uneven p orbitals, which aren't counted, often outweigh it.", "The remaining notes are on the crystal's structure and ground state.", "The electrons with a U may settle in several states, and this is the lowest that a search found in this cell."]}, "run_times": {"this_property": ["r²SCAN+U single point with electric field gradients (40 atoms, 96 k-points, spin-polarised): 71 s on 16 vCPUs (AMD EPYC).", "r²SCAN+U single point (40 atoms, 96 k-points, spin-polarised): 1.9 min on 16 vCPUs (Intel Xeon).", "Together these used 49 vCPU-minutes."]}}